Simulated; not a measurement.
{"material": "W₂B on GaAs(110)", "family": "metallic compounds on III–V and II–VI semiconductors", "design": {"semiconductor": "GaAs", "face": "(110)", "contact": "W2B"}, "name": "W₂B on GaAs(110)", "semiconductor": "GaAs", "semiconductor_face": "(110)", "contact": "W2B", "contact_structure": "relaxed from COD 1511333", "contact_space_group": "I4/mcm", "spin": "none, so any magnetic order is left out", "terminating_element": null, "segregated_element": null, "method": "Periodic cells of alternating semiconductor and contact, each with two interfaces and its own orientation of the contact, which takes the strain. The learned potential PET-MAD chose each cell's endings and arrangement. Our DFT code then relaxed all but the semiconductor's middle in r²SCAN (PAW, 480 eV). A barrier joins r²SCAN's Fermi level to the bulk's HSE06 band edges through the electrostatic potential in that middle, with spin–orbit coupling in the valence edge. It and the interface energy are means of the cell's two interfaces. The interface energy is against the bulk semiconductor and the strained contact, whose strain energy is the learned potential's, at the chemical potentials given, which are in the middle of any range that is left free, and against the pure element for any added atoms. That with no reservoir has each cell at the potentials that favour it least, of those that the two crystals allow. A relaxation has settled once its forces are under 0.12 eV/Å and the next step promises under 0.03 eV, or once they are under 0.35 eV/Å and two steps have gained under 0.03 eV.", "check_against_measurements": {"summary": "This method failed its comparison with measurements on such contacts. Against 47 published barriers of cleanly laid contacts on III–V crystals, nearly all pure metals and two on an antimony-covered face, it was 0.30 eV off (root mean square), and 0.19 eV too low on average. The difference between two contacts on one crystal was 0.22 eV off, which is worse than the 0.17 eV of predicting none, though the difference between two semiconductors under one metal did beat that. These compounds, the ordered alloys and interface energies are unchecked. So these values are this method's, and aren't known to be a real contact's.", "properties": {}}, "notes": ["arsenic's chemical potential is against its layers as r²SCAN relaxed them, which lie much further apart than in grey arsenic", "every interface is clean and at 0 K; the search lets the outer 3 to 4 Å of each crystal mix, which for a reactive metal can take up most or all of the contact, as that may be only 11 Å thick", "the search is short and can miss the lowest arrangement, and the barriers have no image lowering or band bending", "the k-mesh is shifted to leave out the zone's centre, so states at a band's very edge aren't sampled; a negative barrier means that the Fermi level lies in the band, and its size is rough", "VASP supplied the band edges' small steps from the k-mesh to the true extrema, and the spin–orbit shift"], "caution": "Some of these results are doubtful; see the notes after them.", "electron_barrier_eV": 0.45, "hole_barrier_eV": 0.78, "hse06_band_gap_eV": 1.23, "interface_energy_J_per_m2": 2.1, "interface_energy_with_no_reservoir_J_per_m2": 2.27, "values_are": "means over the cells", "cells_without_a_result": 0, "barrier_standard_error_eV": 0.08, "barrier_standard_error_is": "from these cells' scatter", "chemical_potentials_against_the_elements_eV": {"Ga": -0.45, "As": -0.45, "W": -0.2, "B": -0.4}, "cells": [{"contact_face": "(001)", "contact_strains_percent": [2.0, -3.8], "area_angstrom2": 90.9, "formula": "As58B29Ga55W60", "electron_barrier_eV": 0.21, "hole_barrier_eV": 1.01, "interface_energy_J_per_m2": 1.93, "rough_electron_barriers_at_the_semiconductors_upper_and_lower_faces_from_the_field_in_its_middle_eV": [0.05, 0.37], "k_mesh": [4, 2, 1], "largest_force_eV_per_angstrom": 0.071, "relaxation_settled": true, "thickest_mixed_layer_angstrom": 0.0, "contact_atoms": 89, "contact_atoms_over_3.6_angstrom_from_the_semiconductors": 53, "structure_from_the_learned_potential": {"lattice_angstrom": [[-8.019, 0.0, 0.0], [-4.01, -11.341, 0.0], [-2.248, -3.648, 40.234]], "species": ["B", "B", "B", "B", "B", "B", "W", "W", "W", "W", "W", "W", "W", "W", "W", "W", "W", "W", "B", "B", "B", "As", "As", "As", "As", "Ga", "As", "Ga", "Ga", "Ga", "As", "Ga", "As", "As", "Ga", "Ga", "As", "As", "As", "As", "Ga", "As", "Ga", "Ga", "Ga", "Ga", "Ga", "Ga", "Ga", "As", "As", "As", "As", "Ga", "As", "Ga", "As", "Ga", "As", "Ga", "As", "Ga", "As", "Ga", "As", "Ga", "As", "Ga", "As", "Ga", "As", "Ga", "As", "Ga", "As", "Ga", "As", "Ga", "As", "Ga", "As", "Ga", "As", "Ga", "As", "Ga", "As", "Ga", "As", "Ga", "As", "Ga", "As", "Ga", "As", "Ga", "As", "Ga", "As", "Ga", "As", "Ga", "As", "Ga", "As", "Ga", "As", "Ga", "As", "As", "As", "As", "Ga", "As", "Ga", "Ga", "Ga", "Ga", "As", "As", "Ga", "As", "Ga", "Ga", "As", "Ga", "Ga", "Ga", "Ga", "As", "As", "As", "As", "As", "B", "B", "W", "W", "W", "W", "W", "W", "W", "W", "W", "W", "W", "W", "B", "B", "B", "B", "B", "B", "W", "W", "W", "W", "W", "W", "W", "W", "W", "W", "W", "W", "B", "B", "B", "B", "B", "B", "W", "W", "W", "W", "W", "W", "W", "W", "W", "W", "W", "W", "B", "B", "B", "B", "B", "B", "W", "W", "W", "W", "W", "W", "W", "W", "W", "W", "W", "W"], "cartesian_positions_angstrom": [[-6.406, -10.354, -17.675], [-2.4, -6.546, -17.664], [-2.388, -2.768, -17.537], [-6.469, -6.568, -17.423], [-6.388, -2.796, -17.456], [-10.412, -10.308, -17.368], [-5.765, -8.496, -16.36], [-5.724, -0.895, -16.35], [-1.743, -4.658, -16.328], [-8.487, -7.201, -16.298], [-8.411, -2.189, -16.302], [-4.472, -5.97, -16.264], [-4.432, -10.906, -16.291], [-11.065, -8.355, -16.283], [-2.94, -0.873, -16.294], [-7.062, -4.671, -16.231], [-4.323, -3.329, -16.24], [-8.28, -9.807, -16.253], [-6.463, -6.673, -15.568], [-10.464, -10.344, -15.443], [-6.395, -2.734, -15.387], [-2.285, -2.828, -14.622], [-2.588, -6.373, -14.594], [-6.235, -10.199, -14.495], [-9.525, -8.947, -14.238], [-7.433, -0.804, -14.24], [-5.508, -4.239, -14.113], [-4.438, -0.658, -14.145], [-8.08, -5.733, -14.048], [-5.98, -8.627, -12.165], [-4.107, -7.03, -12.204], [-2.02, -2.705, -12.089], [-7.932, -7.036, -11.967], [-7.899, -1.486, -11.973], [-5.934, -2.954, -11.929], [-10.073, -8.266, -11.849], [-4.065, -1.378, -11.86], [-2.037, -4.291, -10.159], [-6.012, -9.94, -10.076], [-10.022, -9.876, -10.015], [-4.028, -5.81, -10.072], [-5.968, -4.321, -9.952], [-7.989, 0.028, -10.009], [-8.003, -5.629, -9.976], [-4.028, 0.069, -9.908], [-2.005, -2.884, -8.08], [-6.005, -8.506, -8.031], [-6.009, -2.83, -8.002], [-10.027, -8.489, -7.986], [-8.024, -1.431, -8.04], [-8.02, -7.089, -8.017], [-4.003, -7.098, -8.002], [-3.998, -1.434, -8.0], [-8.019, -5.671, -6.015], [-10.024, -9.924, -6.015], [-4.01, -5.671, -6.015], [-6.015, -9.924, -6.015], [-4.01, 0.0, -6.015], [-6.015, -4.253, -6.015], [0.0, 0.0, -6.015], [-2.005, -4.253, -6.015], [-6.015, -2.835, -4.01], [-8.019, -7.088, -4.01], [-2.005, -2.835, -4.01], [-4.01, -7.088, -4.01], [-6.015, -8.506, -4.01], [-4.01, -1.418, -4.01], [-10.024, -8.506, -4.01], [-8.019, -1.418, -4.01], [-4.01, 0.0, -2.005], [-6.015, -4.253, -2.005], [0.0, 0.0, -2.005], [-2.005, -4.253, -2.005], [-4.01, -5.671, -2.005], [-6.015, -9.924, -2.005], [-8.019, -5.671, -2.005], [-10.024, -9.924, -2.005], [-6.015, -8.506, 0.0], [-4.01, -1.418, 0.0], [-10.024, -8.506, 0.0], [-8.019, -1.418, 0.0], [-2.005, -2.835, 0.0], [-4.01, -7.088, 0.0], [-6.015, -2.835, 0.0], [-8.019, -7.088, 0.0], [-4.01, -5.671, 2.005], [-6.015, -9.924, 2.005], [-8.019, -5.671, 2.005], [-10.024, -9.924, 2.005], [0.0, 0.0, 2.005], [-2.005, -4.253, 2.005], [-4.01, 0.0, 2.005], [-6.015, -4.253, 2.005], [-2.005, -2.835, 4.01], [-4.01, -7.088, 4.01], [-6.015, -2.835, 4.01], [-8.019, -7.088, 4.01], [-10.024, -8.506, 4.01], [-8.019, -1.418, 4.01], [-6.015, -8.506, 4.01], [-4.01, -1.418, 4.01], [0.0, 0.0, 6.015], [-2.005, -4.253, 6.015], [-4.01, 0.0, 6.015], [-6.015, -4.253, 6.015], [-8.019, -5.671, 6.015], [-10.024, -9.924, 6.015], [-4.01, -5.671, 6.015], [-6.015, -9.924, 6.015], [-8.029, -7.177, 7.981], [-3.998, -7.038, 8.049], [-8.035, -1.443, 8.041], [-5.945, -8.42, 7.883], [-4.006, -1.386, 8.143], [-10.051, -8.494, 7.968], [-2.038, -2.821, 8.004], [-6.038, -2.819, 8.009], [-7.863, 0.021, 9.962], [-5.748, -9.745, 9.877], [-2.132, -4.425, 9.901], [-8.211, -5.892, 10.003], [-6.276, -4.387, 9.907], [-3.774, 0.251, 10.014], [-4.22, -5.702, 10.113], [-9.912, -9.877, 9.99], [-5.452, -8.867, 12.159], [-6.717, -3.813, 12.206], [-1.813, -4.138, 12.234], [-10.548, -9.249, 12.244], [-7.677, -0.76, 12.373], [-3.016, 0.147, 12.432], [-8.516, -6.551, 12.534], [-4.514, -6.322, 12.59], [-4.479, -2.617, 12.636], [-8.658, -10.24, 13.546], [-8.683, -2.638, 13.538], [-3.996, -8.325, 14.268], [-6.58, -6.968, 14.258], [-2.584, -5.868, 14.284], [-1.304, -0.7, 14.321], [-8.024, -4.592, 14.315], [-6.559, -2.094, 14.356], [-9.246, -8.264, 14.354], [-5.219, -4.529, 14.385], [-10.647, -10.822, 14.384], [-6.664, -9.566, 14.395], [-2.679, -3.24, 14.426], [-4.054, -0.851, 14.479], [-8.642, -2.632, 15.438], [-8.657, -10.206, 15.458], [-4.628, -10.197, 15.551], [-4.607, -6.45, 15.515], [-8.638, -6.422, 15.669], [-4.669, -2.666, 15.79], [-7.998, -8.352, 16.747], [-3.973, -4.584, 16.749], [-8.025, -0.778, 16.736], [-2.653, -7.025, 16.721], [-6.717, -3.262, 16.755], [-6.679, -10.794, 16.758], [-2.595, -2.025, 16.778], [-10.647, -9.589, 16.75], [-6.613, -5.842, 16.716], [-5.332, -0.698, 16.799], [-5.283, -8.303, 16.724], [-9.297, -4.492, 16.745], [-4.655, -2.654, 17.806], [-4.644, -10.201, 17.881], [-8.65, -6.426, 17.847], [-8.653, -10.2, 18.094], [-4.646, -6.437, 18.013], [-8.657, -2.636, 18.097], [-8.0, -4.575, 19.139], [-3.994, -0.802, 19.154], [-3.998, -8.34, 19.153], [-2.683, -3.253, 19.148], [-10.703, -10.804, 19.157], [-6.668, -7.022, 19.141], [-6.614, -9.594, 19.156], [-2.618, -5.833, 19.138], [-6.61, -2.047, 19.149], [-9.311, -8.275, 19.147], [-5.294, -4.504, 19.147], [-1.29, -0.702, 19.161], [-8.654, -10.198, 20.216], [-4.643, -6.425, 20.299], [-8.659, -2.652, 20.198], [-8.651, -6.422, 20.388], [-4.646, -2.649, 20.48], [-4.649, -10.205, 20.486], [-8.019, -0.807, 21.562], [-8.02, -8.331, 21.573], [-3.972, -4.564, 21.535], [-6.705, -10.79, 21.559], [-2.628, -7.028, 21.552], [-6.699, -3.252, 21.543], [-6.65, -5.822, 21.551], [-2.589, -2.035, 21.54], [-10.636, -9.604, 21.551], [-9.301, -4.506, 21.548], [-5.315, -0.718, 21.535], [-5.314, -8.281, 21.562]]}, "structure_relaxed_in_r2scan": {"lattice_angstrom": [[-8.019, 0.0, 0.0], [-4.01, -11.341, 0.0], [-2.283, -3.657, 40.244]], "species": ["B", "B", "B", "B", "B", "B", "W", "W", "W", "W", "W", "W", "W", "W", "W", "W", "W", "W", "B", "B", "B", "As", "As", "As", "As", "Ga", "As", "Ga", "Ga", "Ga", "As", "Ga", "As", "As", "Ga", "Ga", "As", "As", "As", "As", "Ga", "As", "Ga", "Ga", "Ga", "Ga", "Ga", "Ga", "Ga", "As", "As", "As", "As", "Ga", "As", "Ga", "As", "Ga", "As", "Ga", "As", "Ga", "As", "Ga", "As", "Ga", "As", "Ga", "As", "Ga", "As", "Ga", "As", "Ga", "As", "Ga", "As", "Ga", "As", "Ga", "As", "Ga", "As", "Ga", "As", "Ga", "As", "Ga", "As", "Ga", "As", "Ga", "As", "Ga", "As", "Ga", "As", "Ga", "As", "Ga", "As", "Ga", "As", "Ga", "As", "Ga", "As", "Ga", "As", "As", "As", "As", "Ga", "As", "Ga", "Ga", "Ga", "Ga", "As", "As", "Ga", "As", "Ga", "Ga", "As", "Ga", "Ga", "Ga", "Ga", "As", "As", "As", "As", "As", "B", "B", "W", "W", "W", "W", "W", "W", "W", "W", "W", "W", "W", "W", "B", "B", "B", "B", "B", "B", "W", "W", "W", "W", "W", "W", "W", "W", "W", "W", "W", "W", "B", "B", "B", "B", "B", "B", "W", "W", "W", "W", "W", "W", "W", "W", "W", "W", "W", "W", "B", "B", "B", "B", "B", "B", "W", "W", "W", "W", "W", "W", "W", "W", "W", "W", "W", "W"], "cartesian_positions_angstrom": [[-6.383, -10.37, -17.617], [-2.342, -6.544, -17.665], [-2.366, -2.774, -17.473], [-6.407, -6.57, -17.463], [-6.352, -2.792, -17.41], [-10.372, -10.314, -17.398], [-5.763, -8.509, -16.363], [-5.67, -0.882, -16.335], [-1.716, -4.683, -16.312], [-8.423, -7.173, -16.306], [-8.391, -2.194, -16.299], [-4.39, -5.996, -16.299], [-4.391, -10.889, -16.297], [-11.03, -8.361, -16.353], [-2.92, -0.88, -16.237], [-7.007, -4.683, -16.267], [-4.298, -3.366, -16.244], [-8.256, -9.777, -16.28], [-6.389, -6.662, -15.565], [-10.422, -10.302, -15.482], [-6.378, -2.742, -15.407], [-2.244, -2.855, -14.608], [-2.58, -6.371, -14.558], [-6.178, -10.179, -14.464], [-9.468, -8.87, -14.259], [-7.368, -0.822, -14.259], [-5.533, -4.219, -14.084], [-4.483, -0.53, -14.092], [-8.022, -5.707, -14.069], [-6.04, -8.652, -12.149], [-4.186, -7.046, -12.173], [-2.04, -2.701, -12.126], [-7.966, -7.024, -11.985], [-7.944, -1.438, -11.99], [-5.994, -2.908, -11.935], [-10.122, -8.238, -11.847], [-4.083, -1.37, -11.866], [-2.061, -4.279, -10.159], [-6.043, -9.946, -10.041], [-10.039, -9.875, -10.015], [-4.053, -5.804, -10.077], [-5.983, -4.299, -9.953], [-8.013, 0.034, -10.014], [-8.014, -5.621, -9.994], [-4.051, 0.055, -9.914], [-2.019, -2.88, -8.089], [-6.018, -8.5, -8.036], [-6.022, -2.826, -8.007], [-10.037, -8.487, -7.997], [-8.038, -1.428, -8.033], [-8.03, -7.08, -8.014], [-4.013, -7.09, -7.994], [-4.014, -1.436, -7.988], [-8.019, -5.671, -6.015], [-10.024, -9.924, -6.015], [-4.01, -5.671, -6.015], [-6.015, -9.924, -6.015], [-4.01, 0.0, -6.015], [-6.015, -4.253, -6.015], [0.0, 0.0, -6.015], [-2.005, -4.253, -6.015], [-6.015, -2.835, -4.01], [-8.019, -7.088, -4.01], [-2.005, -2.835, -4.01], [-4.01, -7.088, -4.01], [-6.015, -8.506, -4.01], [-4.01, -1.418, -4.01], [-10.024, -8.506, -4.01], [-8.019, -1.418, -4.01], [-4.01, 0.0, -2.005], [-6.015, -4.253, -2.005], [0.0, 0.0, -2.005], [-2.005, -4.253, -2.005], [-4.01, -5.671, -2.005], [-6.015, -9.924, -2.005], [-8.019, -5.671, -2.005], [-10.024, -9.924, -2.005], [-6.015, -8.506, 0.0], [-4.01, -1.418, 0.0], [-10.024, -8.506, 0.0], [-8.019, -1.418, 0.0], [-2.005, -2.835, 0.0], [-4.01, -7.088, 0.0], [-6.015, -2.835, 0.0], [-8.019, -7.088, 0.0], [-4.01, -5.671, 2.005], [-6.015, -9.924, 2.005], [-8.019, -5.671, 2.005], [-10.024, -9.924, 2.005], [0.0, 0.0, 2.005], [-2.005, -4.253, 2.005], [-4.01, 0.0, 2.005], [-6.015, -4.253, 2.005], [-2.005, -2.835, 4.01], [-4.01, -7.088, 4.01], [-6.015, -2.835, 4.01], [-8.019, -7.088, 4.01], [-10.024, -8.506, 4.01], [-8.019, -1.418, 4.01], [-6.015, -8.506, 4.01], [-4.01, -1.418, 4.01], [0.0, 0.0, 6.015], [-2.005, -4.253, 6.015], [-4.01, 0.0, 6.015], [-6.015, -4.253, 6.015], [-8.019, -5.671, 6.015], [-10.024, -9.924, 6.015], [-4.01, -5.671, 6.015], [-6.015, -9.924, 6.015], [-8.035, -7.169, 7.966], [-4.004, -7.012, 8.052], [-8.048, -1.444, 8.007], [-5.947, -8.412, 7.892], [-4.012, -1.372, 8.131], [-10.064, -8.494, 7.993], [-2.048, -2.825, 8.016], [-6.045, -2.821, 8.036], [-7.9, 0.014, 9.941], [-5.752, -9.706, 9.895], [-2.139, -4.403, 9.911], [-8.234, -5.899, 10.018], [-6.322, -4.353, 9.951], [-3.771, 0.27, 10.022], [-4.249, -5.662, 10.144], [-9.933, -9.887, 10.002], [-5.484, -8.79, 12.177], [-6.76, -3.633, 12.207], [-1.835, -4.065, 12.239], [-10.548, -9.291, 12.269], [-7.626, -0.767, 12.338], [-2.958, 0.109, 12.433], [-8.51, -6.55, 12.522], [-4.498, -6.309, 12.571], [-4.409, -2.616, 12.598], [-8.641, -10.25, 13.551], [-8.675, -2.658, 13.546], [-3.962, -8.326, 14.264], [-6.586, -6.996, 14.223], [-2.574, -5.868, 14.265], [-1.278, -0.74, 14.321], [-8.009, -4.614, 14.299], [-6.559, -2.095, 14.398], [-9.221, -8.283, 14.312], [-5.223, -4.526, 14.344], [-10.641, -10.861, 14.379], [-6.654, -9.579, 14.384], [-2.686, -3.252, 14.425], [-4.051, -0.864, 14.449], [-8.649, -2.663, 15.439], [-8.652, -10.214, 15.465], [-4.629, -10.198, 15.478], [-4.6, -6.456, 15.448], [-8.627, -6.437, 15.598], [-4.655, -2.68, 15.737], [-7.996, -8.363, 16.731], [-3.976, -4.599, 16.736], [-8.017, -0.783, 16.73], [-2.64, -7.024, 16.705], [-6.71, -3.266, 16.744], [-6.664, -10.808, 16.748], [-2.58, -2.047, 16.774], [-10.63, -9.6, 16.718], [-6.595, -5.865, 16.683], [-5.314, -0.722, 16.794], [-5.273, -8.315, 16.703], [-9.274, -4.515, 16.739], [-4.636, -2.671, 17.818], [-4.635, -10.202, 17.875], [-8.628, -6.436, 17.839], [-8.65, -10.216, 18.069], [-4.64, -6.45, 17.995], [-8.638, -2.646, 18.086], [-7.975, -4.588, 19.132], [-3.984, -0.814, 19.152], [-3.987, -8.341, 19.144], [-2.671, -3.27, 19.147], [-10.704, -10.815, 19.144], [-6.654, -7.029, 19.138], [-6.609, -9.606, 19.14], [-2.609, -5.847, 19.129], [-6.578, -2.066, 19.156], [-9.302, -8.29, 19.13], [-5.27, -4.518, 19.146], [-1.28, -0.722, 19.151], [-8.643, -10.206, 20.22], [-4.63, -6.43, 20.305], [-8.652, -2.67, 20.205], [-8.645, -6.432, 20.365], [-4.637, -2.673, 20.47], [-4.635, -10.21, 20.462], [-8.016, -0.819, 21.542], [-8.02, -8.324, 21.56], [-3.975, -4.577, 21.572], [-6.69, -10.789, 21.543], [-2.613, -7.033, 21.566], [-6.707, -3.253, 21.552], [-6.658, -5.846, 21.581], [-2.589, -2.059, 21.546], [-10.612, -9.623, 21.545], [-9.29, -4.538, 21.546], [-5.29, -0.73, 21.53], [-5.3, -8.294, 21.556]]}}, {"contact_face": "(001)", "contact_strains_percent": [2.0, -3.8], "area_angstrom2": 91.0, "formula": "As60B30Ga60W72", "electron_barrier_eV": 0.44, "hole_barrier_eV": 0.78, "interface_energy_J_per_m2": 1.81, "k_mesh": [6, 2, 1], "largest_force_eV_per_angstrom": 0.096, "relaxation_settled": true, "thickest_mixed_layer_angstrom": 0.0, "contact_atoms": 102, "contact_atoms_over_3.6_angstrom_from_the_semiconductors": 66, "structure_from_the_learned_potential": {"lattice_angstrom": [[0.0, 5.671, 0.0], [-16.039, 0.0, 0.0], [-5.208, 0.01, 44.318]], "species": ["W", "W", "W", "W", "W", "W", "W", "W", "W", "W", "W", "W", "B", "B", "B", "B", "B", "B", "W", "W", "W", "W", "W", "W", "W", "W", "W", "W", "W", "W", "As", "As", "Ga", "Ga", "Ga", "As", "As", "Ga", "Ga", "Ga", "As", "As", "Ga", "As", "As", "Ga", "As", "As", "Ga", "As", "As", "Ga", "Ga", "Ga", "Ga", "Ga", "Ga", "Ga", "As", "As", "As", "As", "Ga", "As", "Ga", "As", "Ga", "As", "Ga", "As", "Ga", "As", "Ga", "As", "Ga", "As", "Ga", "As", "Ga", "As", "Ga", "As", "Ga", "As", "Ga", "As", "Ga", "As", "Ga", "As", "Ga", "As", "Ga", "As", "Ga", "As", "Ga", "As", "Ga", "As", "Ga", "As", "Ga", "As", "Ga", "As", "Ga", "As", "Ga", "As", "Ga", "As", "Ga", "As", "Ga", "As", "Ga", "As", "As", "As", "As", "As", "Ga", "Ga", "Ga", "Ga", "Ga", "Ga", "Ga", "As", "As", "Ga", "As", "As", "Ga", "As", "As", "Ga", "As", "As", "Ga", "Ga", "Ga", "As", "As", "Ga", "Ga", "Ga", "As", "As", "W", "W", "W", "W", "W", "W", "W", "W", "W", "W", "W", "W", "B", "B", "B", "B", "B", "B", "W", "W", "W", "W", "W", "W", "W", "W", "W", "W", "W", "W", "B", "B", "B", "B", "B", "B", "W", "W", "W", "W", "W", "W", "W", "W", "W", "W", "W", "W", "B", "B", "B", "B", "B", "B", "W", "W", "W", "W", "W", "W", "W", "W", "W", "W", "W", "W", "B", "B", "B", "B", "B", "B"], "cartesian_positions_angstrom": [[-0.946, 2.978, -18.617], [-15.221, 1.024, -18.611], [-14.334, 3.894, -18.605], [-1.836, 5.767, -18.604], [-3.667, 3.873, -18.573], [-12.521, 5.804, -18.569], [-8.96, 3.846, -18.542], [-11.629, 2.987, -18.548], [-4.555, 0.99, -18.542], [-7.201, 5.801, -18.521], [-9.83, 1.056, -18.506], [-6.33, 2.935, -18.511], [-2.726, 1.992, -17.548], [-13.442, 2.003, -17.52], [-0.064, 4.841, -17.416], [-10.786, 4.892, -17.354], [-5.392, 4.76, -17.285], [-8.082, 1.96, -17.172], [-15.174, 2.994, -16.258], [-0.99, 1.032, -16.243], [-12.592, 3.843, -16.223], [-3.555, 5.837, -16.227], [-1.797, 3.778, -16.223], [-14.364, 5.89, -16.204], [-7.156, 3.826, -16.152], [-9.051, 5.766, -16.13], [-4.381, 2.882, -16.144], [-9.874, 3.099, -16.127], [-11.772, 1.116, -16.13], [-6.288, 0.885, -16.07], [-13.571, 2.034, -14.5], [-2.591, 1.952, -14.478], [-0.064, 4.882, -14.483], [-11.15, 4.844, -14.313], [-4.909, 4.907, -14.278], [-6.161, 2.557, -14.19], [-9.982, 1.481, -14.13], [-7.637, 5.35, -13.976], [-13.952, 2.834, -12.154], [-2.135, 2.85, -12.153], [-0.018, 4.148, -12.147], [-11.916, 4.24, -12.042], [-9.991, 2.772, -11.912], [-4.08, 4.368, -11.967], [-8.036, 4.277, -11.836], [-6.009, 2.943, -11.739], [-14.018, 1.388, -10.143], [-1.988, 1.436, -10.114], [0.0, 5.63, -10.151], [-6.023, 1.369, -9.935], [-10.021, 1.397, -9.933], [-12.008, 5.657, -10.031], [-3.974, 5.716, -9.961], [-8.047, 5.684, -9.876], [-14.056, 2.797, -8.072], [-1.966, 2.82, -8.052], [-5.99, 2.85, -7.982], [-10.056, 2.862, -7.973], [-16.029, 4.269, -8.076], [-12.061, 4.247, -8.03], [-3.976, 4.243, -8.013], [-8.019, 4.218, -7.959], [-12.029, 0.0, -6.015], [-14.034, 1.418, -6.015], [-8.019, 0.0, -6.015], [-10.024, 1.418, -6.015], [-4.01, 0.0, -6.015], [-6.015, 1.418, -6.015], [0.0, 0.0, -6.015], [-2.005, 1.418, -6.015], [-10.024, 2.835, -4.01], [-12.029, 4.253, -4.01], [-6.015, 2.835, -4.01], [-8.019, 4.253, -4.01], [-2.005, 2.835, -4.01], [-4.01, 4.253, -4.01], [-14.034, 2.835, -4.01], [0.0, 4.253, -4.01], [-8.019, 0.0, -2.005], [-10.024, 1.418, -2.005], [-4.01, 0.0, -2.005], [-6.015, 1.418, -2.005], [0.0, 0.0, -2.005], [-2.005, 1.418, -2.005], [-12.029, 0.0, -2.005], [-14.034, 1.418, -2.005], [-6.015, 2.835, 0.0], [-8.019, 4.253, 0.0], [-2.005, 2.835, 0.0], [-4.01, 4.253, 0.0], [-14.034, 2.835, 0.0], [0.0, 4.253, 0.0], [-10.024, 2.835, 0.0], [-12.029, 4.253, 0.0], [-4.01, 0.0, 2.005], [-6.015, 1.418, 2.005], [0.0, 0.0, 2.005], [-2.005, 1.418, 2.005], [-12.029, 0.0, 2.005], [-14.034, 1.418, 2.005], [-8.019, 0.0, 2.005], [-10.024, 1.418, 2.005], [-2.005, 2.835, 4.01], [-4.01, 4.253, 4.01], [-14.034, 2.835, 4.01], [0.0, 4.253, 4.01], [-10.024, 2.835, 4.01], [-12.029, 4.253, 4.01], [-6.015, 2.835, 4.01], [-8.019, 4.253, 4.01], [0.0, 0.0, 6.015], [-2.005, 1.418, 6.015], [-12.029, 0.0, 6.015], [-14.034, 1.418, 6.015], [-8.019, 0.0, 6.015], [-10.024, 1.418, 6.015], [-4.01, 0.0, 6.015], [-6.015, 1.418, 6.015], [-8.018, 4.221, 7.961], [-12.061, 4.244, 8.014], [-3.978, 4.248, 8.031], [-0.011, 4.268, 8.075], [-5.983, 2.861, 7.974], [-10.048, 2.851, 7.981], [-14.073, 2.821, 8.051], [-1.984, 2.797, 8.072], [-7.992, 5.688, 9.877], [-12.063, 5.721, 9.959], [-4.03, 5.66, 10.032], [-10.014, 1.372, 9.935], [-6.017, 1.401, 9.937], [-16.039, 5.631, 10.146], [-14.05, 1.436, 10.113], [-2.02, 1.39, 10.146], [-10.026, 2.944, 11.741], [-8.001, 4.283, 11.838], [-11.957, 4.362, 11.962], [-6.047, 2.776, 11.915], [-4.117, 4.239, 12.046], [-16.017, 4.143, 12.138], [-13.903, 2.842, 12.156], [-2.083, 2.826, 12.164], [-8.394, 5.354, 13.98], [-6.046, 1.48, 14.128], [-9.873, 2.561, 14.193], [-11.147, 4.915, 14.263], [-4.88, 4.848, 14.307], [-15.964, 4.895, 14.457], [-13.446, 1.946, 14.486], [-2.456, 2.032, 14.507], [-9.755, 0.884, 16.07], [-4.26, 1.111, 16.129], [-6.144, 3.1, 16.127], [-11.648, 2.891, 16.146], [-6.972, 5.762, 16.131], [-8.883, 3.834, 16.156], [-1.649, 5.883, 16.203], [-14.245, 3.78, 16.221], [-3.444, 3.844, 16.224], [-12.473, 5.837, 16.23], [-15.049, 1.026, 16.25], [-0.849, 3.015, 16.258], [-7.948, 1.963, 17.143], [-10.642, 4.763, 17.306], [-5.244, 4.892, 17.381], [-15.966, 4.846, 17.454], [-2.585, 2.007, 17.497], [-13.305, 1.998, 17.526], [-9.694, 2.929, 18.509], [-6.21, 1.068, 18.507], [-8.823, 5.815, 18.517], [-11.485, 1.003, 18.548], [-7.081, 3.843, 18.541], [-4.395, 2.981, 18.551], [-3.501, 5.819, 18.569], [-12.374, 3.872, 18.578], [-14.186, 5.785, 18.607], [-0.82, 1.04, 18.616], [-1.708, 3.892, 18.611], [-15.077, 2.974, 18.618], [-15.959, 4.842, 19.815], [-10.604, 4.815, 19.744], [-5.292, 4.855, 19.692], [-2.611, 2.014, 19.76], [-13.274, 1.994, 19.712], [-7.951, 1.995, 19.831], [-11.516, 2.962, 20.963], [-6.154, 2.988, 20.941], [-0.823, 2.972, 20.98], [-12.392, 5.809, 20.972], [-7.04, 5.787, 20.93], [-1.707, 5.811, 20.98], [-14.173, 3.861, 20.992], [-8.858, 3.877, 20.941], [-3.513, 3.882, 20.955], [-15.05, 1.043, 20.991], [-9.739, 1.017, 20.949], [-4.391, 1.032, 20.946], [-13.284, 1.999, 22.22], [-7.952, 1.998, 22.056], [-2.6, 2.012, 22.138], [-15.961, 4.844, 22.156], [-10.619, 4.825, 22.175], [-5.28, 4.843, 22.201], [-8.839, 5.822, 23.345], [-3.485, 5.823, 23.337], [-14.19, 5.8, 23.385], [-9.713, 2.953, 23.353], [-4.37, 2.961, 23.336], [-15.077, 2.978, 23.374], [-11.509, 1.026, 23.371], [-6.201, 1.052, 23.33], [-0.821, 1.043, 23.374], [-12.39, 3.872, 23.377], [-7.078, 3.854, 23.33], [-1.699, 3.875, 23.365], [-10.632, 4.818, 24.54], [-5.279, 4.843, 24.462], [-15.947, 4.857, 24.584], [-13.288, 2.0, 24.515], [-7.966, 1.996, 24.649], [-2.59, 2.017, 24.6]]}, "structure_relaxed_in_r2scan": {"lattice_angstrom": [[0.0, 5.671, 0.0], [-16.039, 0.0, 0.0], [-5.202, 0.012, 44.307]], "species": ["W", "W", "W", "W", "W", "W", "W", "W", "W", "W", "W", "W", "B", "B", "B", "B", "B", "B", "W", "W", "W", "W", "W", "W", "W", "W", "W", "W", "W", "W", "As", "As", "Ga", "Ga", "Ga", "As", "As", "Ga", "Ga", "Ga", "As", "As", "Ga", "As", "As", "Ga", "As", "As", "Ga", "As", "As", "Ga", "Ga", "Ga", "Ga", "Ga", "Ga", "Ga", "As", "As", "As", "As", "Ga", "As", "Ga", "As", "Ga", "As", "Ga", "As", "Ga", "As", "Ga", "As", "Ga", "As", "Ga", "As", "Ga", "As", "Ga", "As", "Ga", "As", "Ga", "As", "Ga", "As", "Ga", "As", "Ga", "As", "Ga", "As", "Ga", "As", "Ga", "As", "Ga", "As", "Ga", "As", "Ga", "As", "Ga", "As", "Ga", "As", "Ga", "As", "Ga", "As", "Ga", "As", "Ga", "As", "Ga", "As", "As", "As", "As", "As", "Ga", "Ga", "Ga", "Ga", "Ga", "Ga", "Ga", "As", "As", "Ga", "As", "As", "Ga", "As", "As", "Ga", "As", "As", "Ga", "Ga", "Ga", "As", "As", "Ga", "Ga", "Ga", "As", "As", "W", "W", "W", "W", "W", "W", "W", "W", "W", "W", "W", "W", "B", "B", "B", "B", "B", "B", "W", "W", "W", "W", "W", "W", "W", "W", "W", "W", "W", "W", "B", "B", "B", "B", "B", "B", "W", "W", "W", "W", "W", "W", "W", "W", "W", "W", "W", "W", "B", "B", "B", "B", "B", "B", "W", "W", "W", "W", "W", "W", "W", "W", "W", "W", "W", "W", "B", "B", "B", "B", "B", "B"], "cartesian_positions_angstrom": [[-0.962, 2.992, -18.601], [-15.221, 0.988, -18.593], [-14.359, 3.874, -18.594], [-1.817, 5.764, -18.596], [-3.68, 3.826, -18.548], [-12.522, 5.818, -18.539], [-8.958, 3.804, -18.509], [-11.661, 2.986, -18.516], [-4.526, 0.948, -18.512], [-7.194, 5.799, -18.498], [-9.81, 1.04, -18.48], [-6.339, 2.915, -18.48], [-2.722, 1.979, -17.485], [-13.455, 1.992, -17.465], [-0.066, 4.829, -17.387], [-10.784, 4.888, -17.352], [-5.38, 4.727, -17.248], [-8.087, 1.943, -17.103], [-15.159, 3.003, -16.237], [-1.015, 0.986, -16.217], [-12.579, 3.843, -16.206], [-3.571, 5.812, -16.196], [-1.766, 3.736, -16.196], [-14.408, 5.906, -16.18], [-7.124, 3.801, -16.13], [-9.071, 5.743, -16.099], [-4.38, 2.881, -16.086], [-9.898, 3.086, -16.1], [-11.779, 1.081, -16.081], [-6.276, 0.853, -16.054], [-13.576, 2.035, -14.476], [-2.588, 1.945, -14.444], [-0.08, 4.856, -14.467], [-11.098, 4.825, -14.317], [-4.92, 4.896, -14.256], [-6.198, 2.479, -14.167], [-9.982, 1.529, -14.115], [-7.619, 5.399, -13.971], [-13.942, 2.846, -12.156], [-2.124, 2.841, -12.148], [-0.016, 4.162, -12.144], [-11.916, 4.273, -12.05], [-9.992, 2.803, -11.906], [-4.079, 4.362, -11.983], [-8.035, 4.312, -11.84], [-6.025, 2.957, -11.735], [-14.014, 1.402, -10.138], [-1.996, 1.436, -10.102], [0.002, 5.644, -10.155], [-6.024, 1.382, -9.923], [-10.017, 1.416, -9.924], [-12.002, 5.674, -10.039], [-3.985, 5.718, -9.977], [-8.045, 5.7, -9.873], [-14.053, 2.805, -8.074], [-1.968, 2.828, -8.052], [-5.993, 2.858, -7.98], [-10.057, 2.87, -7.973], [-16.028, 4.28, -8.073], [-12.061, 4.258, -8.03], [-3.98, 4.249, -8.015], [-8.021, 4.226, -7.956], [-12.029, 0.0, -6.015], [-14.034, 1.418, -6.015], [-8.019, 0.0, -6.015], [-10.024, 1.418, -6.015], [-4.01, 0.0, -6.015], [-6.015, 1.418, -6.015], [0.0, 0.0, -6.015], [-2.005, 1.418, -6.015], [-10.024, 2.835, -4.01], [-12.029, 4.253, -4.01], [-6.015, 2.835, -4.01], [-8.019, 4.253, -4.01], [-2.005, 2.835, -4.01], [-4.01, 4.253, -4.01], [-14.034, 2.835, -4.01], [0.0, 4.253, -4.01], [-8.019, 0.0, -2.005], [-10.024, 1.418, -2.005], [-4.01, 0.0, -2.005], [-6.015, 1.418, -2.005], [0.0, 0.0, -2.005], [-2.005, 1.418, -2.005], [-12.029, 0.0, -2.005], [-14.034, 1.418, -2.005], [-6.015, 2.835, 0.0], [-8.019, 4.253, 0.0], [-2.005, 2.835, 0.0], [-4.01, 4.253, 0.0], [-14.034, 2.835, 0.0], [0.0, 4.253, 0.0], [-10.024, 2.835, 0.0], [-12.029, 4.253, 0.0], [-4.01, 0.0, 2.005], [-6.015, 1.418, 2.005], [0.0, 0.0, 2.005], [-2.005, 1.418, 2.005], [-12.029, 0.0, 2.005], [-14.034, 1.418, 2.005], [-8.019, 0.0, 2.005], [-10.024, 1.418, 2.005], [-2.005, 2.835, 4.01], [-4.01, 4.253, 4.01], [-14.034, 2.835, 4.01], [0.0, 4.253, 4.01], [-10.024, 2.835, 4.01], [-12.029, 4.253, 4.01], [-6.015, 2.835, 4.01], [-8.019, 4.253, 4.01], [0.0, 0.0, 6.015], [-2.005, 1.418, 6.015], [-12.029, 0.0, 6.015], [-14.034, 1.418, 6.015], [-8.019, 0.0, 6.015], [-10.024, 1.418, 6.015], [-4.01, 0.0, 6.015], [-6.015, 1.418, 6.015], [-8.015, 4.228, 7.957], [-12.056, 4.251, 8.016], [-3.976, 4.26, 8.03], [-0.009, 4.281, 8.074], [-5.98, 2.872, 7.973], [-10.044, 2.859, 7.98], [-14.068, 2.829, 8.053], [-1.984, 2.807, 8.074], [-7.99, 5.703, 9.874], [-12.049, 5.721, 9.978], [-4.033, 5.677, 10.04], [-10.011, 1.386, 9.925], [-6.018, 1.419, 9.925], [-16.037, 5.646, 10.157], [-14.039, 1.439, 10.103], [-2.02, 1.406, 10.139], [-10.008, 2.962, 11.737], [-7.997, 4.316, 11.841], [-11.953, 4.368, 11.985], [-6.041, 2.807, 11.906], [-4.119, 4.278, 12.053], [-16.017, 4.168, 12.149], [-13.91, 2.848, 12.149], [-2.091, 2.853, 12.157], [-8.411, 5.404, 13.973], [-6.05, 1.539, 14.119], [-9.833, 2.488, 14.17], [-11.11, 4.904, 14.259], [-4.936, 4.832, 14.322], [-15.95, 4.863, 14.476], [-13.444, 1.955, 14.447], [-2.455, 2.046, 14.479], [-9.752, 0.862, 16.056], [-4.251, 1.091, 16.084], [-6.136, 3.095, 16.104], [-11.651, 2.889, 16.09], [-6.959, 5.753, 16.102], [-8.904, 3.81, 16.134], [-1.625, 5.918, 16.183], [-14.261, 3.748, 16.2], [-3.45, 3.856, 16.208], [-12.46, 5.824, 16.197], [-15.014, 0.996, 16.22], [-0.872, 3.01, 16.241], [-7.944, 1.952, 17.113], [-10.65, 4.737, 17.247], [-5.247, 4.897, 17.355], [-15.965, 4.84, 17.384], [-2.576, 2.003, 17.465], [-13.307, 1.99, 17.492], [-9.694, 2.926, 18.484], [-6.218, 1.05, 18.483], [-8.838, 5.806, 18.501], [-11.501, 0.957, 18.515], [-7.072, 3.816, 18.513], [-4.369, 2.996, 18.519], [-3.508, 5.83, 18.543], [-12.349, 3.84, 18.551], [-14.214, 5.774, 18.597], [-0.81, 1.0, 18.596], [-1.672, 3.884, 18.596], [-15.071, 3.003, 18.602], [-15.951, 4.838, 19.892], [-10.6, 4.802, 19.732], [-5.298, 4.844, 19.633], [-2.605, 2.012, 19.71], [-13.27, 1.978, 19.665], [-7.957, 1.984, 19.784], [-11.53, 2.945, 20.956], [-6.161, 3.011, 20.932], [-0.846, 2.964, 20.98], [-12.385, 5.818, 20.956], [-7.012, 5.786, 20.91], [-1.707, 5.843, 20.97], [-14.157, 3.812, 20.98], [-8.867, 3.85, 20.927], [-3.526, 3.872, 20.926], [-15.016, 1.049, 20.987], [-9.724, 0.974, 20.941], [-4.383, 1.009, 20.917], [-13.282, 1.982, 22.27], [-7.951, 1.982, 22.051], [-2.596, 2.018, 22.154], [-15.959, 4.844, 22.084], [-10.617, 4.806, 22.153], [-5.273, 4.842, 22.229], [-8.85, 5.814, 23.352], [-3.486, 5.845, 23.341], [-14.22, 5.786, 23.399], [-9.706, 2.947, 23.354], [-4.345, 2.963, 23.332], [-15.073, 3.012, 23.38], [-11.506, 0.974, 23.37], [-6.215, 1.048, 23.322], [-0.81, 1.01, 23.394], [-12.365, 3.853, 23.382], [-7.074, 3.815, 23.33], [-1.668, 3.872, 23.384], [-10.633, 4.802, 24.584], [-5.282, 4.839, 24.416], [-15.933, 4.845, 24.679], [-13.275, 1.985, 24.52], [-7.962, 1.978, 24.633], [-2.588, 2.012, 24.607]]}}, {"contact_face": "(110)", "contact_strains_percent": [0.6, -3.4], "area_angstrom2": 90.9, "formula": "As53B30Ga52W68", "electron_barrier_eV": 0.58, "hole_barrier_eV": 0.65, "interface_energy_J_per_m2": 2.22, "k_mesh": [4, 2, 1], "largest_force_eV_per_angstrom": 0.065, "relaxation_settled": true, "thickest_mixed_layer_angstrom": 0.0, "contact_atoms": 98, "contact_atoms_over_3.6_angstrom_from_the_semiconductors": 68, "structure_from_the_learned_potential": {"lattice_angstrom": [[-8.019, 0.0, 0.0], [-4.01, -11.341, 0.0], [-2.009, -4.793, 39.891]], "species": ["W", "W", "W", "W", "W", "B", "B", "B", "B", "B", "B", "B", "B", "B", "B", "W", "W", "W", "W", "W", "W", "W", "W", "W", "W", "W", "W", "W", "W", "Ga", "Ga", "As", "As", "Ga", "Ga", "As", "As", "As", "As", "As", "As", "Ga", "Ga", "Ga", "Ga", "Ga", "Ga", "Ga", "Ga", "As", "As", "As", "As", "Ga", "As", "Ga", "As", "Ga", "As", "Ga", "As", "Ga", "As", "Ga", "As", "Ga", "As", "Ga", "As", "Ga", "As", "Ga", "As", "Ga", "As", "Ga", "As", "Ga", "As", "Ga", "As", "Ga", "As", "Ga", "As", "Ga", "As", "Ga", "As", "Ga", "As", "Ga", "As", "Ga", "As", "Ga", "As", "Ga", "As", "Ga", "As", "Ga", "As", "Ga", "As", "Ga", "As", "Ga", "As", "As", "As", "As", "As", "Ga", "Ga", "Ga", "Ga", "Ga", "Ga", "As", "Ga", "Ga", "As", "As", "As", "Ga", "As", "As", "Ga", "As", "As", "Ga", "Ga", "As", "W", "W", "W", "W", "W", "W", "W", "W", "W", "W", "W", "W", "W", "W", "B", "B", "B", "B", "B", "B", "B", "B", "B", "B", "W", "W", "W", "W", "W", "W", "W", "W", "W", "W", "W", "W", "W", "W", "W", "W", "W", "W", "W", "W", "B", "B", "B", "B", "B", "B", "B", "B", "B", "B", "W", "W", "W", "W", "W", "W", "W", "W", "W", "W", "W", "W", "W", "W", "W"], "cartesian_positions_angstrom": [[-7.985, -5.344, -16.602], [-4.03, -7.6, -16.584], [-4.028, -3.081, -16.57], [-7.996, -9.866, -16.56], [-8.01, -0.814, -16.515], [-9.904, -6.564, -15.986], [-4.169, -5.335, -15.979], [-8.143, -7.54, -15.939], [-8.133, -3.083, -15.937], [-4.137, -9.84, -15.926], [-5.929, -4.287, -15.931], [-1.951, -2.023, -15.914], [-5.916, 0.225, -15.895], [-5.926, -8.838, -15.885], [-4.116, -0.797, -15.883], [-2.047, -4.361, -15.217], [-10.064, -8.753, -15.213], [-6.061, -6.531, -15.208], [-6.046, -2.046, -15.163], [-2.043, 0.278, -15.149], [-7.437, -4.402, -14.093], [-7.452, -8.588, -14.046], [-4.551, -8.57, -14.011], [-11.386, -10.951, -14.008], [-4.611, -4.447, -14.016], [-3.35, -2.045, -14.007], [-8.679, -10.986, -13.958], [-8.698, -2.058, -13.954], [-10.025, -6.535, -13.719], [-2.028, -3.852, -12.535], [-6.001, -10.101, -12.486], [-7.814, -6.521, -12.507], [-4.188, -6.537, -12.456], [-9.98, -9.289, -12.422], [-6.075, -2.96, -12.221], [-7.732, -1.032, -11.922], [-4.337, -1.124, -11.906], [-2.005, -4.342, -10.126], [-6.019, -4.207, -10.038], [-6.007, -10.056, -10.011], [-10.006, -9.777, -9.989], [-7.967, -5.67, -10.066], [-4.061, -5.673, -10.057], [-4.064, 0.042, -9.797], [-7.941, 0.073, -9.777], [-2.003, -2.863, -8.076], [-6.018, -8.49, -8.037], [-6.013, -2.88, -8.004], [-10.023, -8.415, -7.978], [-7.999, -7.071, -8.055], [-4.033, -7.074, -8.05], [-4.025, -1.48, -7.945], [-7.998, -1.478, -7.948], [-8.019, -5.671, -6.015], [-10.024, -9.924, -6.015], [-4.01, -5.671, -6.015], [-6.015, -9.924, -6.015], [-4.01, 0.0, -6.015], [-6.015, -4.253, -6.015], [0.0, 0.0, -6.015], [-2.005, -4.253, -6.015], [-6.015, -2.835, -4.01], [-8.019, -7.088, -4.01], [-2.005, -2.835, -4.01], [-4.01, -7.088, -4.01], [-6.015, -8.506, -4.01], [-4.01, -1.418, -4.01], [-10.024, -8.506, -4.01], [-8.019, -1.418, -4.01], [-4.01, 0.0, -2.005], [-6.015, -4.253, -2.005], [0.0, 0.0, -2.005], [-2.005, -4.253, -2.005], [-4.01, -5.671, -2.005], [-6.015, -9.924, -2.005], [-8.019, -5.671, -2.005], [-10.024, -9.924, -2.005], [-6.015, -8.506, 0.0], [-4.01, -1.418, 0.0], [-10.024, -8.506, 0.0], [-8.019, -1.418, 0.0], [-2.005, -2.835, 0.0], [-4.01, -7.088, 0.0], [-6.015, -2.835, 0.0], [-8.019, -7.088, 0.0], [-4.01, -5.671, 2.005], [-6.015, -9.924, 2.005], [-8.019, -5.671, 2.005], [-10.024, -9.924, 2.005], [0.0, 0.0, 2.005], [-2.005, -4.253, 2.005], [-4.01, 0.0, 2.005], [-6.015, -4.253, 2.005], [-2.005, -2.835, 4.01], [-4.01, -7.088, 4.01], [-6.015, -2.835, 4.01], [-8.019, -7.088, 4.01], [-10.024, -8.506, 4.01], [-8.019, -1.418, 4.01], [-6.015, -8.506, 4.01], [-4.01, -1.418, 4.01], [0.0, 0.0, 6.015], [-2.005, -4.253, 6.015], [-4.01, 0.0, 6.015], [-6.015, -4.253, 6.015], [-8.019, -5.671, 6.015], [-10.024, -9.924, 6.015], [-4.01, -5.671, 6.015], [-6.015, -9.924, 6.015], [-8.028, -1.428, 8.012], [-4.02, -7.108, 8.013], [-4.008, -1.423, 8.02], [-8.014, -7.102, 8.02], [-2.011, -2.795, 7.92], [-6.016, -2.798, 8.016], [-6.019, -8.533, 8.036], [-10.026, -8.524, 8.093], [-4.05, -5.613, 9.928], [-7.98, -5.583, 9.921], [-2.014, -4.199, 9.876], [-8.04, -0.054, 10.015], [-3.987, -0.048, 10.028], [-6.016, -9.963, 10.033], [-6.006, -4.132, 10.116], [-10.026, -10.048, 10.156], [-2.03, -2.789, 11.87], [-4.34, -6.975, 11.98], [-7.669, -6.908, 11.999], [-6.04, -8.899, 12.287], [-8.137, -0.998, 12.413], [-3.878, -0.958, 12.47], [-5.939, -3.762, 12.574], [-10.044, -9.759, 12.62], [-9.964, -5.305, 12.862], [-6.02, -1.13, 13.768], [-8.682, -7.989, 14.048], [-4.702, -5.565, 14.078], [-4.618, -10.396, 14.095], [-8.566, -3.165, 14.083], [-3.373, -7.989, 14.103], [-3.423, -3.169, 14.118], [-7.339, -5.533, 14.139], [-7.434, -10.331, 14.169], [-6.041, -7.975, 15.256], [-10.066, -10.282, 15.316], [-6.067, -3.336, 15.323], [-10.067, -5.653, 15.345], [-2.055, -1.135, 15.347], [-1.897, -3.426, 15.998], [-4.109, -6.722, 15.994], [-9.974, -7.949, 16.011], [-5.929, -10.225, 16.024], [-4.151, -2.118, 16.022], [-5.914, -5.699, 16.024], [-8.163, -4.408, 16.037], [-8.138, -9.012, 16.034], [-0.16, 0.079, 16.074], [-5.892, -1.149, 16.07], [-8.004, -6.748, 16.631], [-3.998, -4.439, 16.67], [-4.028, -9.013, 16.668], [-8.033, -2.177, 16.695], [-3.985, 0.07, 16.701], [-6.718, 0.026, 17.958], [-6.714, -9.03, 17.97], [-2.7, -6.774, 17.984], [-6.701, -4.504, 17.98], [-2.686, -2.245, 18.001], [-5.341, -2.22, 18.02], [-1.359, 0.061, 18.044], [-9.374, -9.024, 18.01], [-5.347, -6.753, 18.004], [-9.354, -4.49, 18.028], [-4.028, 0.042, 19.354], [-4.034, -9.026, 19.349], [-8.04, -6.755, 19.337], [-4.022, -4.501, 19.357], [-8.036, -2.233, 19.35], [-6.032, -10.152, 20.001], [-10.039, -7.891, 19.997], [-6.027, -5.626, 19.999], [-2.014, -3.364, 20.014], [-6.027, -1.09, 19.996], [-8.034, 0.049, 20.001], [-8.047, -9.013, 19.988], [-4.03, -6.755, 20.004], [-8.028, -4.494, 20.009], [-4.016, -2.231, 20.007], [-2.022, -1.098, 20.656], [-10.048, -10.161, 20.634], [-6.041, -7.89, 20.641], [-10.042, -5.633, 20.666], [-6.028, -3.367, 20.65], [-4.715, -10.179, 22.035], [-8.721, -7.893, 22.016], [-4.702, -5.636, 22.036], [-8.705, -3.373, 22.029], [-4.69, -1.11, 22.006], [-7.348, -1.089, 21.977], [-7.378, -10.147, 21.955], [-3.36, -7.891, 21.982], [-7.353, -5.619, 21.997], [-3.343, -3.36, 21.996]]}, "structure_relaxed_in_r2scan": {"lattice_angstrom": [[-8.019, 0.0, 0.0], [-4.01, -11.341, 0.0], [-2.01, -4.836, 39.879]], "species": ["W", "W", "W", "W", "W", "B", "B", "B", "B", "B", "B", "B", "B", "B", "B", "W", "W", "W", "W", "W", "W", "W", "W", "W", "W", "W", "W", "W", "W", "Ga", "Ga", "As", "As", "Ga", "Ga", "As", "As", "As", "As", "As", "As", "Ga", "Ga", "Ga", "Ga", "Ga", "Ga", "Ga", "Ga", "As", "As", "As", "As", "Ga", "As", "Ga", "As", "Ga", "As", "Ga", "As", "Ga", "As", "Ga", "As", "Ga", "As", "Ga", "As", "Ga", "As", "Ga", "As", "Ga", "As", "Ga", "As", "Ga", "As", "Ga", "As", "Ga", "As", "Ga", "As", "Ga", "As", "Ga", "As", "Ga", "As", "Ga", "As", "Ga", "As", "Ga", "As", "Ga", "As", "Ga", "As", "Ga", "As", "Ga", "As", "Ga", "As", "Ga", "As", "As", "As", "As", "As", "Ga", "Ga", "Ga", "Ga", "Ga", "Ga", "As", "Ga", "Ga", "As", "As", "As", "Ga", "As", "As", "Ga", "As", "As", "Ga", "Ga", "As", "W", "W", "W", "W", "W", "W", "W", "W", "W", "W", "W", "W", "W", "W", "B", "B", "B", "B", "B", "B", "B", "B", "B", "B", "W", "W", "W", "W", "W", "W", "W", "W", "W", "W", "W", "W", "W", "W", "W", "W", "W", "W", "W", "W", "B", "B", "B", "B", "B", "B", "B", "B", "B", "B", "W", "W", "W", "W", "W", "W", "W", "W", "W", "W", "W", "W", "W", "W", "W"], "cartesian_positions_angstrom": [[-7.967, -5.307, -16.583], [-4.019, -7.546, -16.545], [-4.029, -3.03, -16.571], [-7.978, -9.825, -16.548], [-8.0, -0.771, -16.516], [-9.871, -6.526, -15.994], [-4.194, -5.266, -15.991], [-8.172, -7.483, -15.905], [-8.183, -3.04, -15.929], [-4.134, -9.824, -15.912], [-5.922, -4.246, -15.915], [-1.923, -2.0, -15.908], [-5.912, 0.261, -15.878], [-5.905, -8.827, -15.878], [-4.132, -0.748, -15.851], [-2.066, -4.319, -15.259], [-10.052, -8.724, -15.25], [-6.08, -6.505, -15.203], [-6.047, -1.976, -15.161], [-2.044, 0.292, -15.144], [-7.459, -4.372, -14.081], [-7.442, -8.563, -14.061], [-4.538, -8.509, -14.019], [-11.393, -10.917, -13.973], [-4.615, -4.443, -14.017], [-3.363, -2.042, -13.993], [-8.67, -10.94, -13.944], [-8.692, -2.027, -13.942], [-9.986, -6.496, -13.74], [-2.066, -3.856, -12.546], [-5.965, -10.072, -12.487], [-7.795, -6.468, -12.503], [-4.137, -6.507, -12.417], [-9.99, -9.128, -12.492], [-6.115, -2.991, -12.137], [-7.752, -0.975, -11.91], [-4.431, -1.114, -11.92], [-1.991, -4.331, -10.122], [-6.018, -4.228, -9.985], [-6.018, -10.006, -10.016], [-10.011, -9.744, -10.025], [-7.972, -5.698, -10.082], [-4.033, -5.674, -10.044], [-4.079, 0.069, -9.825], [-7.943, 0.121, -9.758], [-2.005, -2.871, -8.095], [-6.023, -8.487, -8.034], [-6.013, -2.86, -7.994], [-10.022, -8.441, -7.991], [-8.007, -7.073, -8.042], [-4.027, -7.081, -8.033], [-4.021, -1.464, -7.963], [-8.005, -1.468, -7.953], [-8.019, -5.671, -6.015], [-10.024, -9.924, -6.015], [-4.01, -5.671, -6.015], [-6.015, -9.924, -6.015], [-4.01, 0.0, -6.015], [-6.015, -4.253, -6.015], [0.0, 0.0, -6.015], [-2.005, -4.253, -6.015], [-6.015, -2.835, -4.01], [-8.019, -7.088, -4.01], [-2.005, -2.835, -4.01], [-4.01, -7.088, -4.01], [-6.015, -8.506, -4.01], [-4.01, -1.418, -4.01], [-10.024, -8.506, -4.01], [-8.019, -1.418, -4.01], [-4.01, 0.0, -2.005], [-6.015, -4.253, -2.005], [0.0, 0.0, -2.005], [-2.005, -4.253, -2.005], [-4.01, -5.671, -2.005], [-6.015, -9.924, -2.005], [-8.019, -5.671, -2.005], [-10.024, -9.924, -2.005], [-6.015, -8.506, 0.0], [-4.01, -1.418, 0.0], [-10.024, -8.506, 0.0], [-8.019, -1.418, 0.0], [-2.005, -2.835, 0.0], [-4.01, -7.088, 0.0], [-6.015, -2.835, 0.0], [-8.019, -7.088, 0.0], [-4.01, -5.671, 2.005], [-6.015, -9.924, 2.005], [-8.019, -5.671, 2.005], [-10.024, -9.924, 2.005], [0.0, 0.0, 2.005], [-2.005, -4.253, 2.005], [-4.01, 0.0, 2.005], [-6.015, -4.253, 2.005], [-2.005, -2.835, 4.01], [-4.01, -7.088, 4.01], [-6.015, -2.835, 4.01], [-8.019, -7.088, 4.01], [-10.024, -8.506, 4.01], [-8.019, -1.418, 4.01], [-6.015, -8.506, 4.01], [-4.01, -1.418, 4.01], [0.0, 0.0, 6.015], [-2.005, -4.253, 6.015], [-4.01, 0.0, 6.015], [-6.015, -4.253, 6.015], [-8.019, -5.671, 6.015], [-10.024, -9.924, 6.015], [-4.01, -5.671, 6.015], [-6.015, -9.924, 6.015], [-8.014, -1.439, 7.989], [-4.011, -7.098, 8.02], [-4.013, -1.43, 8.004], [-8.02, -7.095, 8.02], [-2.008, -2.798, 7.936], [-6.011, -2.834, 8.034], [-6.016, -8.519, 8.035], [-10.025, -8.53, 8.096], [-4.061, -5.584, 9.944], [-7.975, -5.577, 9.938], [-2.01, -4.169, 9.913], [-8.013, -0.038, 9.972], [-3.991, -0.036, 10.005], [-6.003, -9.964, 10.012], [-6.015, -4.118, 10.126], [-10.016, -10.007, 10.145], [-2.026, -2.682, 11.882], [-4.299, -6.969, 11.982], [-7.699, -6.931, 11.987], [-6.03, -8.854, 12.244], [-8.087, -0.976, 12.345], [-3.906, -0.922, 12.438], [-5.945, -3.697, 12.636], [-10.074, -9.797, 12.636], [-9.962, -5.129, 12.881], [-6.023, -1.14, 13.78], [-8.682, -8.006, 14.051], [-4.69, -5.558, 14.063], [-4.618, -10.428, 14.088], [-8.51, -3.124, 14.083], [-3.384, -8.017, 14.102], [-3.455, -3.158, 14.118], [-7.362, -5.534, 14.104], [-7.466, -10.335, 14.16], [-6.046, -7.955, 15.271], [-10.075, -10.298, 15.352], [-6.047, -3.354, 15.386], [-10.071, -5.674, 15.319], [-2.066, -1.139, 15.35], [-1.884, -3.432, 15.964], [-4.14, -6.713, 15.963], [-9.946, -7.977, 16.014], [-5.922, -10.219, 16.01], [-4.166, -2.113, 16.004], [-5.914, -5.706, 16.003], [-8.157, -4.419, 16.02], [-8.192, -9.001, 16.042], [-0.186, 0.116, 16.089], [-5.847, -1.16, 16.083], [-7.997, -6.731, 16.626], [-3.972, -4.447, 16.67], [-4.027, -9.0, 16.665], [-8.02, -2.144, 16.668], [-3.973, 0.068, 16.693], [-6.72, 0.013, 17.954], [-6.723, -9.036, 17.935], [-2.708, -6.778, 17.94], [-6.695, -4.505, 17.944], [-2.69, -2.256, 17.96], [-5.323, -2.217, 18.054], [-1.358, 0.073, 18.052], [-9.382, -9.022, 18.047], [-5.348, -6.745, 18.015], [-9.339, -4.473, 18.036], [-4.031, 0.047, 19.371], [-4.034, -9.019, 19.343], [-8.046, -6.751, 19.341], [-4.014, -4.499, 19.365], [-8.038, -2.232, 19.343], [-6.03, -10.144, 19.992], [-10.035, -7.882, 20.0], [-6.022, -5.62, 19.99], [-2.009, -3.351, 20.002], [-6.024, -1.086, 19.986], [-8.036, 0.054, 20.001], [-8.04, -9.004, 19.981], [-4.036, -6.747, 19.988], [-8.013, -4.487, 20.002], [-4.006, -2.224, 20.008], [-2.01, -1.098, 20.652], [-10.056, -10.149, 20.633], [-6.04, -7.889, 20.623], [-10.04, -5.627, 20.647], [-6.026, -3.363, 20.638], [-4.718, -10.188, 22.029], [-8.727, -7.898, 22.043], [-4.707, -5.644, 22.066], [-8.703, -3.378, 22.048], [-4.695, -1.13, 22.029], [-7.336, -1.084, 21.949], [-7.384, -10.14, 21.928], [-3.36, -7.877, 21.942], [-7.354, -5.615, 21.967], [-3.328, -3.353, 21.958]]}}, {"contact_face": "(110)", "contact_strains_percent": [2.0, -4.7], "area_angstrom2": 90.9, "formula": "As56B40Ga53W79", "electron_barrier_eV": 0.56, "hole_barrier_eV": 0.67, "interface_energy_J_per_m2": 2.45, "k_mesh": [4, 2, 1], "largest_force_eV_per_angstrom": 0.072, "relaxation_settled": true, "thickest_mixed_layer_angstrom": 0.0, "contact_atoms": 119, "contact_atoms_over_3.6_angstrom_from_the_semiconductors": 88, "structure_from_the_learned_potential": {"lattice_angstrom": [[-8.019, 0.0, 0.0], [-4.01, -11.341, 0.0], [-2.187, 2.437, 43.282]], "species": ["W", "W", "W", "W", "W", "B", "B", "B", "B", "B", "B", "B", "B", "B", "B", "W", "W", "W", "W", "W", "W", "W", "W", "W", "W", "W", "W", "W", "W", "As", "Ga", "Ga", "As", "As", "Ga", "As", "As", "Ga", "As", "As", "Ga", "Ga", "As", "Ga", "Ga", "As", "Ga", "As", "As", "As", "As", "Ga", "Ga", "Ga", "Ga", "Ga", "Ga", "Ga", "As", "As", "As", "As", "Ga", "As", "Ga", "As", "Ga", "As", "Ga", "As", "Ga", "As", "Ga", "As", "Ga", "As", "Ga", "As", "Ga", "As", "Ga", "As", "Ga", "As", "Ga", "As", "Ga", "As", "Ga", "As", "Ga", "As", "Ga", "As", "Ga", "As", "Ga", "As", "Ga", "As", "Ga", "As", "Ga", "As", "Ga", "As", "Ga", "As", "Ga", "As", "Ga", "As", "Ga", "As", "Ga", "As", "Ga", "As", "As", "As", "As", "As", "Ga", "Ga", "Ga", "Ga", "Ga", "Ga", "Ga", "As", "Ga", "As", "As", "As", "Ga", "As", "As", "As", "W", "W", "W", "W", "W", "B", "B", "B", "B", "B", "B", "B", "B", "B", "B", "W", "W", "W", "W", "W", "W", "W", "W", "W", "W", "W", "W", "W", "W", "W", "W", "W", "W", "W", "W", "B", "B", "B", "B", "B", "B", "B", "B", "B", "B", "W", "W", "W", "W", "W", "W", "W", "W", "W", "W", "W", "W", "W", "W", "W", "W", "W", "W", "W", "W", "B", "B", "B", "B", "B", "B", "B", "B", "B", "B", "W", "W", "W", "W", "W", "W", "W", "W", "W", "W", "W", "W", "W", "W", "W"], "cartesian_positions_angstrom": [[-8.019, -3.894, -18.764], [-4.006, -6.139, -18.685], [-4.005, -1.618, -18.67], [-8.014, -8.442, -18.658], [-4.005, -10.714, -18.653], [-10.036, -7.285, -18.07], [-6.002, -7.262, -18.069], [-6.034, -2.924, -18.047], [-6.015, -0.457, -18.033], [-1.985, -2.929, -18.044], [-2.003, -0.44, -18.032], [-6.03, -4.895, -18.046], [-1.988, -4.882, -18.041], [-10.028, -9.594, -18.005], [-6.009, -9.622, -18.005], [-4.014, -8.407, -17.39], [-8.021, -6.078, -17.346], [-8.017, -1.713, -17.334], [-4.014, -3.89, -17.31], [-8.022, -10.744, -17.25], [-5.473, -1.812, -16.161], [-2.539, -1.812, -16.161], [-6.673, -8.344, -16.143], [-9.362, -8.338, -16.137], [-2.535, -5.99, -16.123], [-5.477, -5.989, -16.123], [-10.638, -10.767, -16.044], [-5.4, -10.773, -16.037], [-8.011, -3.917, -15.756], [-3.992, -8.354, -14.878], [-8.008, -1.219, -14.635], [-8.003, -6.538, -14.61], [-5.858, -3.802, -14.476], [-2.146, -3.799, -14.475], [-4.003, -0.581, -14.28], [-9.44, -9.739, -13.995], [-6.6, -9.74, -13.994], [-4.002, -5.74, -13.923], [-8.015, -1.57, -12.168], [-8.012, -6.888, -12.132], [-5.981, -2.914, -12.026], [-2.03, -2.917, -12.025], [-4.004, -1.481, -11.983], [-9.935, -8.407, -11.938], [-6.092, -8.41, -11.937], [-4.004, -7.067, -11.879], [-8.015, -0.003, -10.162], [-10.008, -9.931, -10.038], [-6.022, -9.932, -10.037], [-5.991, -4.267, -10.0], [-2.023, -4.269, -9.999], [-8.016, -5.602, -10.011], [-4.006, -0.021, -10.02], [-4.008, -5.679, -9.9], [-6.018, -8.528, -8.014], [-10.017, -8.528, -8.014], [-1.992, -2.812, -8.012], [-6.023, -2.812, -8.012], [-8.017, -1.384, -8.082], [-8.018, -7.096, -8.052], [-4.008, -1.417, -8.011], [-4.008, -7.128, -7.968], [-8.019, -5.671, -6.015], [-10.024, -9.924, -6.015], [-4.01, -5.671, -6.015], [-6.015, -9.924, -6.015], [-4.01, 0.0, -6.015], [-6.015, -4.253, -6.015], [0.0, 0.0, -6.015], [-2.005, -4.253, -6.015], [-6.015, -2.835, -4.01], [-8.019, -7.088, -4.01], [-2.005, -2.835, -4.01], [-4.01, -7.088, -4.01], [-6.015, -8.506, -4.01], [-4.01, -1.418, -4.01], [-10.024, -8.506, -4.01], [-8.019, -1.418, -4.01], [-4.01, 0.0, -2.005], [-6.015, -4.253, -2.005], [0.0, 0.0, -2.005], [-2.005, -4.253, -2.005], [-4.01, -5.671, -2.005], [-6.015, -9.924, -2.005], [-8.019, -5.671, -2.005], [-10.024, -9.924, -2.005], [-6.015, -8.506, 0.0], [-4.01, -1.418, 0.0], [-10.024, -8.506, 0.0], [-8.019, -1.418, 0.0], [-2.005, -2.835, 0.0], [-4.01, -7.088, 0.0], [-6.015, -2.835, 0.0], [-8.019, -7.088, 0.0], [-4.01, -5.671, 2.005], [-6.015, -9.924, 2.005], [-8.019, -5.671, 2.005], [-10.024, -9.924, 2.005], [0.0, 0.0, 2.005], [-2.005, -4.253, 2.005], [-4.01, 0.0, 2.005], [-6.015, -4.253, 2.005], [-2.005, -2.835, 4.01], [-4.01, -7.088, 4.01], [-6.015, -2.835, 4.01], [-8.019, -7.088, 4.01], [-10.024, -8.506, 4.01], [-8.019, -1.418, 4.01], [-6.015, -8.506, 4.01], [-4.01, -1.418, 4.01], [0.0, 0.0, 6.015], [-2.005, -4.253, 6.015], [-4.01, 0.0, 6.015], [-6.015, -4.253, 6.015], [-8.019, -5.671, 6.015], [-10.024, -9.924, 6.015], [-4.01, -5.671, 6.015], [-6.015, -9.924, 6.015], [-8.011, -1.544, 7.933], [-3.99, -1.429, 8.014], [-4.042, -7.026, 8.044], [-8.028, -7.033, 8.048], [-6.025, -8.395, 7.915], [-5.98, -2.904, 8.049], [-10.046, -8.478, 8.072], [-2.042, -2.947, 8.115], [-7.874, 0.058, 9.692], [-3.957, 0.226, 9.818], [-7.956, -5.554, 10.052], [-5.803, -9.848, 9.948], [-4.292, -5.688, 10.154], [-2.127, -4.428, 10.152], [-10.015, -9.784, 10.217], [-6.107, -3.924, 10.382], [-4.538, -8.047, 11.456], [-7.807, -7.872, 11.506], [-8.536, -1.538, 11.662], [-3.822, -1.531, 11.667], [-6.15, -5.97, 12.471], [-6.2, -10.506, 12.528], [-2.178, -3.588, 12.578], [-10.161, -8.263, 12.62], [-6.183, -1.55, 12.71], [-8.259, -6.801, 13.265], [-4.171, -9.594, 13.258], [-0.161, -0.106, 13.312], [-4.172, -4.795, 13.325], [-8.21, -4.836, 13.326], [-4.209, -0.118, 13.334], [-8.191, -9.641, 13.329], [-8.144, -2.914, 13.359], [-4.146, -6.913, 13.341], [-4.228, -2.905, 13.392], [-6.196, -8.266, 13.813], [-2.197, -5.897, 13.912], [-2.185, -1.388, 13.935], [-10.203, -10.53, 13.925], [-6.188, -3.8, 13.969], [-8.843, -8.254, 15.188], [-3.539, -8.258, 15.209], [-7.551, -1.459, 15.247], [-4.839, -1.463, 15.252], [-7.537, -5.997, 15.275], [-4.848, -5.99, 15.284], [-4.855, -10.516, 15.302], [-8.862, -3.729, 15.33], [-7.535, -10.527, 15.33], [-3.522, -3.731, 15.348], [-6.194, -3.728, 16.623], [-10.202, -6.001, 16.59], [-6.192, -8.26, 16.562], [-10.202, -10.523, 16.588], [-2.184, -1.455, 16.609], [-4.183, -9.365, 17.257], [-4.194, -0.352, 17.273], [-8.195, -2.57, 17.279], [-4.191, -4.887, 17.291], [-8.2, -7.154, 17.252], [-8.196, -0.334, 17.264], [-4.193, -2.56, 17.285], [-8.196, -4.876, 17.284], [-4.185, -7.141, 17.256], [-8.205, -9.346, 17.257], [-6.195, -10.519, 17.932], [-6.199, -1.449, 17.906], [-2.185, -3.73, 17.942], [-6.197, -6.009, 17.926], [-10.204, -8.259, 17.896], [-11.554, -10.525, 19.261], [-3.534, -1.454, 19.264], [-7.544, -3.728, 19.272], [-3.533, -5.998, 19.271], [-7.542, -8.261, 19.256], [-0.835, -1.453, 19.26], [-4.847, -3.727, 19.272], [-8.855, -5.999, 19.267], [-4.846, -8.261, 19.256], [-8.854, -10.525, 19.261], [-6.194, -1.454, 20.596], [-2.185, -3.736, 20.612], [-6.194, -5.999, 20.614], [-10.204, -8.26, 20.603], [-6.194, -10.516, 20.612], [-4.188, -7.144, 21.266], [-8.198, -9.389, 21.266], [-8.197, -0.311, 21.256], [-4.189, -2.599, 21.258], [-8.199, -4.866, 21.263], [-4.189, -9.384, 21.266], [-4.19, -0.305, 21.257], [-8.199, -2.593, 21.256], [-4.189, -4.86, 21.264], [-8.2, -7.137, 21.265], [-6.196, -8.261, 21.931], [-10.205, -10.524, 21.908], [-2.186, -1.454, 21.879], [-6.197, -3.727, 21.91], [-10.206, -5.999, 21.924], [-3.524, -8.261, 23.276], [-7.546, -10.529, 23.269], [-7.532, -1.453, 23.252], [-3.536, -3.726, 23.26], [-7.54, -5.998, 23.257], [-4.842, -10.529, 23.266], [-4.857, -1.453, 23.25], [-8.854, -3.725, 23.256], [-4.849, -5.998, 23.253], [-8.864, -8.261, 23.272]]}, "structure_relaxed_in_r2scan": {"lattice_angstrom": [[-8.019, 0.0, 0.0], [-4.01, -11.341, 0.0], [-2.117, 2.458, 43.293]], "species": ["W", "W", "W", "W", "W", "B", "B", "B", "B", "B", "B", "B", "B", "B", "B", "W", "W", "W", "W", "W", "W", "W", "W", "W", "W", "W", "W", "W", "W", "As", "Ga", "Ga", "As", "As", "Ga", "As", "As", "Ga", "As", "As", "Ga", "Ga", "As", "Ga", "Ga", "As", "Ga", "As", "As", "As", "As", "Ga", "Ga", "Ga", "Ga", "Ga", "Ga", "Ga", "As", "As", "As", "As", "Ga", "As", "Ga", "As", "Ga", "As", "Ga", "As", "Ga", "As", "Ga", "As", "Ga", "As", "Ga", "As", "Ga", "As", "Ga", "As", "Ga", "As", "Ga", "As", "Ga", "As", "Ga", "As", "Ga", "As", "Ga", "As", "Ga", "As", "Ga", "As", "Ga", "As", "Ga", "As", "Ga", "As", "Ga", "As", "Ga", "As", "Ga", "As", "Ga", "As", "Ga", "As", "Ga", "As", "Ga", "As", "As", "As", "As", "As", "Ga", "Ga", "Ga", "Ga", "Ga", "Ga", "Ga", "As", "Ga", "As", "As", "As", "Ga", "As", "As", "As", "W", "W", "W", "W", "W", "B", "B", "B", "B", "B", "B", "B", "B", "B", "B", "W", "W", "W", "W", "W", "W", "W", "W", "W", "W", "W", "W", "W", "W", "W", "W", "W", "W", "W", "W", "B", "B", "B", "B", "B", "B", "B", "B", "B", "B", "W", "W", "W", "W", "W", "W", "W", "W", "W", "W", "W", "W", "W", "W", "W", "W", "W", "W", "W", "W", "B", "B", "B", "B", "B", "B", "B", "B", "B", "B", "W", "W", "W", "W", "W", "W", "W", "W", "W", "W", "W", "W", "W", "W", "W"], "cartesian_positions_angstrom": [[-7.972, -3.956, -18.768], [-3.924, -6.271, -18.681], [-3.919, -1.659, -18.691], [-7.941, -8.489, -18.651], [-3.938, -10.788, -18.669], [-10.016, -7.453, -18.034], [-5.986, -7.183, -18.043], [-5.987, -2.704, -18.127], [-6.01, -0.733, -18.05], [-1.968, -3.003, -18.069], [-1.978, -0.462, -18.039], [-5.989, -5.21, -18.12], [-1.966, -4.899, -18.051], [-10.012, -9.508, -17.991], [-5.992, -9.766, -17.99], [-4.029, -8.488, -17.309], [-8.047, -6.142, -17.356], [-8.047, -1.792, -17.312], [-4.044, -3.979, -17.42], [-8.05, -10.811, -17.271], [-5.478, -1.934, -16.121], [-2.516, -1.894, -16.16], [-6.651, -8.407, -16.14], [-9.347, -8.42, -16.063], [-2.47, -5.991, -16.115], [-5.544, -5.923, -16.09], [-10.62, -10.879, -16.111], [-5.39, -10.869, -16.046], [-8.011, -3.993, -15.732], [-4.037, -7.886, -14.902], [-8.0, -1.326, -14.614], [-8.016, -6.524, -14.627], [-5.935, -3.796, -14.339], [-2.096, -3.782, -14.387], [-4.012, -0.373, -14.275], [-9.789, -9.818, -13.975], [-6.337, -9.786, -13.994], [-3.976, -5.495, -13.901], [-8.019, -1.529, -12.135], [-8.023, -6.95, -12.129], [-5.994, -2.887, -11.959], [-2.031, -2.883, -11.983], [-4.015, -1.449, -12.02], [-9.986, -8.396, -11.953], [-6.063, -8.399, -11.958], [-4.012, -6.981, -11.919], [-8.018, 0.003, -10.147], [-10.022, -9.92, -10.038], [-6.015, -9.92, -10.04], [-6.009, -4.277, -9.967], [-2.011, -4.269, -9.98], [-8.022, -5.654, -10.04], [-4.008, -0.003, -10.049], [-4.007, -5.661, -9.898], [-6.021, -8.522, -8.017], [-10.018, -8.524, -8.016], [-1.992, -2.807, -8.011], [-6.028, -2.806, -8.007], [-8.02, -1.376, -8.07], [-8.02, -7.097, -8.039], [-4.009, -1.405, -8.025], [-4.009, -7.125, -7.967], [-8.019, -5.671, -6.015], [-10.024, -9.924, -6.015], [-4.01, -5.671, -6.015], [-6.015, -9.924, -6.015], [-4.01, 0.0, -6.015], [-6.015, -4.253, -6.015], [0.0, 0.0, -6.015], [-2.005, -4.253, -6.015], [-6.015, -2.835, -4.01], [-8.019, -7.088, -4.01], [-2.005, -2.835, -4.01], [-4.01, -7.088, -4.01], [-6.015, -8.506, -4.01], [-4.01, -1.418, -4.01], [-10.024, -8.506, -4.01], [-8.019, -1.418, -4.01], [-4.01, 0.0, -2.005], [-6.015, -4.253, -2.005], [0.0, 0.0, -2.005], [-2.005, -4.253, -2.005], [-4.01, -5.671, -2.005], [-6.015, -9.924, -2.005], [-8.019, -5.671, -2.005], [-10.024, -9.924, -2.005], [-6.015, -8.506, 0.0], [-4.01, -1.418, 0.0], [-10.024, -8.506, 0.0], [-8.019, -1.418, 0.0], [-2.005, -2.835, 0.0], [-4.01, -7.088, 0.0], [-6.015, -2.835, 0.0], [-8.019, -7.088, 0.0], [-4.01, -5.671, 2.005], [-6.015, -9.924, 2.005], [-8.019, -5.671, 2.005], [-10.024, -9.924, 2.005], [0.0, 0.0, 2.005], [-2.005, -4.253, 2.005], [-4.01, 0.0, 2.005], [-6.015, -4.253, 2.005], [-2.005, -2.835, 4.01], [-4.01, -7.088, 4.01], [-6.015, -2.835, 4.01], [-8.019, -7.088, 4.01], [-10.024, -8.506, 4.01], [-8.019, -1.418, 4.01], [-6.015, -8.506, 4.01], [-4.01, -1.418, 4.01], [0.0, 0.0, 6.015], [-2.005, -4.253, 6.015], [-4.01, 0.0, 6.015], [-6.015, -4.253, 6.015], [-8.019, -5.671, 6.015], [-10.024, -9.924, 6.015], [-4.01, -5.671, 6.015], [-6.015, -9.924, 6.015], [-8.01, -1.547, 7.939], [-4.011, -1.395, 8.022], [-4.053, -7.03, 8.052], [-8.046, -7.035, 7.997], [-6.037, -8.404, 7.923], [-5.974, -2.924, 8.1], [-10.054, -8.484, 8.082], [-2.076, -2.922, 8.12], [-7.853, 0.071, 9.702], [-3.937, 0.259, 9.86], [-8.118, -5.513, 9.977], [-5.779, -9.838, 9.984], [-4.374, -5.763, 10.206], [-2.254, -4.404, 10.135], [-9.999, -9.762, 10.256], [-6.196, -3.966, 10.397], [-4.571, -8.168, 11.534], [-7.894, -7.566, 11.313], [-8.47, -1.54, 11.645], [-3.774, -1.537, 11.649], [-6.051, -6.055, 12.574], [-6.119, -10.621, 12.636], [-2.11, -3.632, 12.602], [-10.107, -8.302, 12.622], [-6.108, -1.604, 12.748], [-8.179, -6.846, 13.281], [-4.083, -9.645, 13.283], [-0.028, -0.176, 13.33], [-4.074, -4.833, 13.344], [-8.12, -4.88, 13.368], [-4.162, -0.162, 13.346], [-8.104, -9.69, 13.332], [-8.056, -2.906, 13.386], [-3.995, -6.959, 13.347], [-4.144, -2.906, 13.432], [-6.17, -8.339, 13.85], [-2.102, -5.907, 13.928], [-2.128, -1.482, 13.987], [-10.122, -10.553, 13.949], [-6.104, -3.856, 13.976], [-8.742, -8.292, 15.158], [-3.458, -8.31, 15.248], [-7.47, -1.504, 15.313], [-4.755, -1.515, 15.271], [-7.461, -6.049, 15.329], [-4.755, -6.046, 15.271], [-4.782, -10.578, 15.301], [-8.776, -3.766, 15.336], [-7.474, -10.592, 15.367], [-3.436, -3.768, 15.388], [-6.063, -3.777, 16.635], [-10.075, -6.056, 16.603], [-6.064, -8.302, 16.57], [-10.087, -10.566, 16.605], [-2.058, -1.501, 16.629], [-4.1, -9.55, 17.276], [-4.11, -0.515, 17.29], [-8.102, -2.758, 17.302], [-4.104, -5.058, 17.293], [-8.119, -7.326, 17.254], [-8.11, -0.246, 17.284], [-4.106, -2.491, 17.297], [-8.104, -4.789, 17.305], [-4.097, -7.058, 17.274], [-8.123, -9.286, 17.253], [-6.16, -10.567, 17.932], [-6.16, -1.495, 17.922], [-2.146, -3.776, 17.943], [-6.16, -6.057, 17.928], [-10.164, -8.305, 17.91], [-11.478, -10.575, 19.339], [-3.46, -1.5, 19.335], [-7.459, -3.774, 19.35], [-3.454, -6.042, 19.344], [-7.463, -8.308, 19.322], [-0.746, -1.503, 19.207], [-4.761, -3.774, 19.224], [-8.767, -6.046, 19.216], [-4.759, -8.306, 19.206], [-8.778, -10.574, 19.218], [-6.053, -1.504, 20.609], [-2.041, -3.778, 20.625], [-6.054, -6.042, 20.627], [-10.062, -8.309, 20.62], [-6.06, -10.569, 20.619], [-4.106, -7.334, 21.277], [-8.119, -9.581, 21.267], [-8.114, -0.525, 21.265], [-4.111, -2.793, 21.274], [-8.121, -5.074, 21.275], [-4.105, -9.272, 21.274], [-4.116, -0.215, 21.267], [-8.114, -2.476, 21.269], [-4.106, -4.763, 21.277], [-8.118, -7.026, 21.278], [-6.165, -8.296, 21.924], [-10.184, -10.571, 21.894], [-2.155, -1.506, 21.887], [-6.173, -3.774, 21.909], [-10.183, -6.053, 21.927], [-3.437, -8.305, 23.346], [-7.464, -10.582, 23.307], [-7.452, -1.504, 23.33], [-3.449, -3.77, 23.316], [-7.455, -6.042, 23.324], [-4.752, -10.562, 23.205], [-4.778, -1.507, 23.199], [-8.762, -3.785, 23.212], [-4.747, -6.043, 23.236], [-8.763, -8.312, 23.244]]}}], "notes_on_the_results": {"notes": ["at electron barriers under 0.23 eV the Fermi level is inside r²SCAN's own conduction band, whose electrons may hold the barrier up", "the search could add or remove atoms at the chemical potentials given, as if from a reservoir, and the interface energy includes what that gained; had the two crystals been their only source, with pure elements left over, the same cells would give 2.27 J/m², or less if those elements reacted in turn", "the calculated gap is 0.2 to 0.4 eV narrower than the measured one"]}, "run_times": ["structure search with the learned potential PET-MAD, 5 runs (202 to 265 atoms): 670 to 1,530 s each on 16 vCPUs (AMD EPYC, Intel Xeon).", "r²SCAN relaxation in our DFT code, 4 runs (202 to 228 atoms): 268 to 694 s each on 60 vCPUs (AMD EPYC).", "r²SCAN single point in our DFT code (202 atoms): 425 s on 60 vCPUs (AMD EPYC).", "r²SCAN single point in our DFT code, 3 runs (203 to 228 atoms): 151 to 563 s each on 60 vCPUs (AMD EPYC, Intel Xeon)."]}